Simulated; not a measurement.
{"formula": "UPuRuPd", "space_group": "F-43m", "property": "magnetic ground state among collinear orders", "method": {"name": "r²SCAN", "program": "dft", "known_error": "On compounds of Ce, Yb and the actinides in our tests, it told rightly whether a magnet has a net moment or is an antiferromagnet in 29 of 41, and gave moments to 30 of 43 that have no magnetic order."}, "notes": ["The moments are spins alone, and a site's is that within a sphere whose radius is about 0.4 of its atom's shortest bond.", "The values with spin–orbit coupling rest on a further run, with no atom moved and the spins started along c. All the others leave it out. A small change in an actinide's spin doesn't show that the coupling matters little.", "A partly filled 5f shell has several states in r²SCAN, and a calculation can end in one that is up to 0.1 eV per atom above the lowest, with another gap and another ranking of the magnetic orders. In our tests, r²SCAN's volumes for metals with moments on plutonium ran from 6% too small to 10% too large.", "The moments on plutonium are the spins alone, without the orbital moment, which opposes the spin and is usually as large or larger. The real moments on plutonium, and their order, may be quite different, and in many such metals they vanish. With five 5f electrons plutonium's real moment is about 1 μB at most, and with six it is zero, so a larger spin here doesn't mean a larger real moment.", "The fillings of the 5f orbitals in these states weren't compared, so some of the difference between them may not be a coupling of the spins.", "r²SCAN can give a metal moments that are too large, or that the real one lacks, and can choose the wrong order."], "caution": "Some of these results are doubtful; see the notes after them.", "values": {"magnetic_order": "antiferromagnetic", "kind_of_order_is_decided_in_this_method": true, "net_moment_μB_per_formula_unit": 0.0, "site_moments_μB": {"Pu": [4.36, -4.36]}, "with_spin_orbit": {"sizes_of_spin_moments_μB": {"Pu": 4.1}}, "without_it_on_the_same_k_points": {"sizes_of_spin_moments_μB": {"Pu": 4.36}}, "list_of_orders": [{"order": "the ground state's order (spins opposed in 2/3 of the Pu–Pu pairs at 4.61 Å and none at 6.52 Å)", "energy_meV_per_magnetic_atom": -94}, {"order": "spins opposed in 2/3 of the Pu–Pu pairs at 4.61 Å and 1/3 at 6.52 Å", "energy_meV_per_magnetic_atom": -82}, {"order": "spins opposed in half of the Pu–Pu pairs at 4.61 Å and all at 6.52 Å", "energy_meV_per_magnetic_atom": -78}, {"order": "parallel spins", "energy_meV_per_magnetic_atom": 0}]}, "structure": {"cell": {"a": 6.523}, "sites": [["U", "4a", 0, 0, 0], ["Pu", "4c", 0.25, 0.25, 0.25], ["Ru", "4d", 0.75, 0.75, 0.75], ["Pd", "4b", 0.5, 0.5, 0.5]], "relaxed_in": "r²SCAN", "starting_structure": "a calculated one from the Open Quantum Materials Database"}, "ground_state": {"method": "r²SCAN", "program": "dft", "energy_above_hull_meV_per_atom": 97}, "notes_on_the_results": {"notes": ["By their coarse meshes of k-points, the list's energies can be several meV off.", "Spins are opposed in 2/3 of the Pu–Pu pairs at 4.61 Å and in none at 6.52 Å. The spins form alternating (100) layers, 3.3 Å apart.", "This is the lowest state found from five collinear starts. The list's distances and energies, per Pu, are from rougher runs with fewer k-points, on the structure relaxed from parallel spins. With the full k-points, and relaxed only where that promised a gain, this state lies 91 meV per Pu below parallel spins. Relaxing this order promised next to no gain, so its structure is the one to which the parallel start relaxed.", "DFT can miss strong correlation in the 5f bands of uranium and plutonium, so the real states at the Fermi level may be quite different.", "Spin–orbit coupling takes the ground state's density of states at the Fermi level from 0.48 to 0.57 per eV per atom."]}}